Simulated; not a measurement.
{"formula": "YPd3Au2", "space_group": "Cmmm", "property": "Bader charges", "method": {"name": "r²SCAN, with Bader's analysis of the density", "program": "our DFT code", "known_error": "In our tests on over 100 crystals, our DFT code's and VASP's mean charges of an element differed by 0.01 e in the median, and by about 0.3 e at most, in perchlorates, where our DFT code's match a calculation with all the electrons."}, "notes": ["Sites are numbered by element in the order of the structure's list, and are given only where an element's atoms differ by 0.05 e or more.", "A Bader charge is not an oxidation state: in a salt it's usually smaller, and in an alloy it also counts how the atoms share the space.", "Our own script averages the atoms' charges, and gives any maximum of the density on a bond between two like atoms of a non-metal or metalloid to those atoms.", "Electrons between the atoms, as in an electride, count as an atom's unless the density has a maximum there.", "The values leave out spin–orbit coupling."], "values": {"mean_charges_e": {"Y": 1.79, "Pd": -0.31, "Au": -0.43}, "charges_of_unlike_sites_e": {"Pd1": -0.46, "Pd2": -0.23}, "mean_basin_volumes_Å3": {"Y": 13.0, "Pd": 17.4, "Au": 19.4}}, "structure": {"cell": {"a": 4.144, "b": 12.612, "c": 3.98}, "sites": [["Y", "2a", 0, 0, 0], ["Pd", "2c", 0.5, 0, 0.5], ["Pd", "4j", 0, 0.1704, 0.5], ["Au", "4i", 0, 0.3334, 0]], "relaxed_in": "r²SCAN", "starting_structure": "a calculated one from the Alexandria database"}, "ground_state": {"method": "r²SCAN", "program": "our DFT code", "energy_above_hull_meV_per_atom": 0, "magnetic_order": "none"}, "run_times": {"this_property": ["Our DFT code, r²SCAN single point with Bader charges (6 atoms, 864 k-points): 21 s on 4 vCPUs (AMD EPYC)."]}}